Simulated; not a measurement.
{"series": "The ions of M(SiH3)(CO), in the gas", "what_changes": "the central atom, M", "about": "These values are gathered from the members' own records, and the series may have further members that aren't given here. A pair of members is compared in the methods that have both. The methods disagree on it if two put it in opposite orders, each by more than any stated margin, and it's otherwise too close to tell if one is within that margin. Signs are counted likewise. A percentage is null where the mean size is within the margin. Agreement between methods doesn't show that they're right.", "quantities": [{"quantity": "the vertical ionisation energy, in eV", "methods_and_checks": ["Single points in PySCF, in a triple-zeta basis with diffuse functions (quadruple zeta for CCSD(T)), on ωB97X-D3(BJ) structures, with a shared spin–orbit shift and, unless the value is vertical, zero-point energy. A member may never have been made. The check that follows covers only the members that are marked as within it. On 24 measured vertical ionisation energies of transition metals' compounds (d⁰ and d¹⁰ halides and oxides, metallocenes and two carbonyls), ωB97M-V is off by a mean of 0.22 eV (2.3%), which passes the limit of 5% that was set beforehand, as do its trends."], "members": [{"member": "Co(SiH3)(CO)", "note": "In ωB97M-V, Co(SiH3)(CO)⁺ at the neutral's structure is a mixture of spins (⟨S²⟩ is 1.63, against 0.75 for a pure doublet), and no energy is corrected for that.", "ωB97M-V": 8.64, "PBE0-D3(BJ)": 8.65, "r²SCAN-D4": 8.77, "B2GP-PLYP-D3(BJ)": 8.72, "CCSD(T)": 8.74}, {"member": "Rh(SiH3)(CO)", "ωB97M-V": 8.06, "PBE0-D3(BJ)": 8.12, "r²SCAN-D4": 8.2, "B2GP-PLYP-D3(BJ)": 8.38, "CCSD(T)": 8.31}, {"member": "Ir(SiH3)(CO)", "ωB97M-V": 8.13, "PBE0-D3(BJ)": 8.23, "r²SCAN-D4": 8.29, "B2GP-PLYP-D3(BJ)": 8.46, "CCSD(T)": 8.43}], "agreement": {"margin": 0.05, "all methods": {"on_each_member's_sign": {"agree": 3, "disagree": 0}, "on_each_pair's_order": {"agree": 3, "disagree": 0}}, "PBE0-D3(BJ) against ωB97M-V": {"on_each_member's_sign": {"agree": 3, "disagree": 0}, "on_each_pair's_order": {"agree": 3, "disagree": 0}, "mean_difference": 0.0567, "mean_absolute_difference_as_percent_of_the_mean_size": 0.7, "mean_absolute_difference_in_changes_between_members_as_percent_of_their_mean_size": 15.5}, "r²SCAN-D4 against ωB97M-V": {"on_each_member's_sign": {"agree": 3, "disagree": 0}, "on_each_pair's_order": {"agree": 3, "disagree": 0}, "mean_difference": 0.143, "mean_absolute_difference_as_percent_of_the_mean_size": 1.7, "mean_absolute_difference_in_changes_between_members_as_percent_of_their_mean_size": 5.2}, "B2GP-PLYP-D3(BJ) against ωB97M-V": {"on_each_member's_sign": {"agree": 3, "disagree": 0}, "on_each_pair's_order": {"agree": 3, "disagree": 0}, "mean_difference": 0.243, "mean_absolute_difference_as_percent_of_the_mean_size": 2.9, "mean_absolute_difference_in_changes_between_members_as_percent_of_their_mean_size": 43.1}, "CCSD(T) against ωB97M-V": {"on_each_member's_sign": {"agree": 3, "disagree": 0}, "on_each_pair's_order": {"agree": 3, "disagree": 0}, "mean_difference": 0.217, "mean_absolute_difference_as_percent_of_the_mean_size": 2.6, "mean_absolute_difference_in_changes_between_members_as_percent_of_their_mean_size": 34.5}}}, {"quantity": "the adiabatic ionisation energy, in eV", "methods_and_checks": ["Single points in PySCF, in a triple-zeta basis with diffuse functions (quadruple zeta for CCSD(T)), on ωB97X-D3(BJ) structures, with a shared spin–orbit shift and, unless the value is vertical, zero-point energy. A member may never have been made. Each ion has the lowest form that any start reached. Other isomers weren't searched for, and may lie lower. The check that follows covers only the members that are marked as within it. On 23 measured adiabatic ionisation energies of transition metals' compounds (small oxides, carbonyls, Cp compounds and three monofluorides), ωB97M-V is off by a mean of 0.22 eV (2.9%), which passes the limit of 5% that was set beforehand, as do its trends."], "members": [{"member": "Co(SiH3)(CO)", "note": "Co(SiH3)(CO)⁺ has 1 new Co–H contact at a bonding distance (1.70 Å). So this value isn't comparable with an intact ion's. In ωB97M-V, Co(SiH3)(CO)⁺ is a mixture of spins (⟨S²⟩ is 1.02, against 0.75 for a pure doublet), and no energy is corrected for that.", "ωB97M-V": 7.52, "PBE0-D3(BJ)": 7.6, "r²SCAN-D4": 7.48, "B2GP-PLYP-D3(BJ)": 7.7, "CCSD(T)": 7.42}, {"member": "Rh(SiH3)(CO)", "ωB97M-V": 7.61, "PBE0-D3(BJ)": 7.78, "r²SCAN-D4": 7.91, "B2GP-PLYP-D3(BJ)": 8.02, "CCSD(T)": 7.89}, {"member": "Ir(SiH3)(CO)", "note": "Ir(SiH3)(CO)⁺ has 1 new Ir–H contact at a bonding distance (1.74 Å). So this value isn't comparable with an intact ion's. ωB97M-V is 0.40 eV from CCSD(T) for this value, so the main value is unsure.", "ωB97M-V": 7.35, "PBE0-D3(BJ)": 7.62, "r²SCAN-D4": 7.75, "B2GP-PLYP-D3(BJ)": 7.82, "CCSD(T)": 7.75}], "agreement": {"margin": 0.05, "all methods": {"on_each_member's_sign": {"agree": 3, "disagree": 0}, "on_each_pair's_order": {"agree": 2, "disagree": 1}}, "PBE0-D3(BJ) against ωB97M-V": {"on_each_member's_sign": {"agree": 3, "disagree": 0}, "on_each_pair's_order": {"agree": 2, "disagree": 0, "too_close_to_tell": 1}, "mean_difference": 0.173, "mean_absolute_difference_as_percent_of_the_mean_size": 2.3, "mean_absolute_difference_in_changes_between_members_as_percent_of_their_mean_size": 73.1}, "r²SCAN-D4 against ωB97M-V": {"on_each_member's_sign": {"agree": 3, "disagree": 0}, "on_each_pair's_order": {"agree": 2, "disagree": 1}, "mean_difference": 0.22, "mean_absolute_difference_as_percent_of_the_mean_size": 3.3, "mean_absolute_difference_in_changes_between_members_as_percent_of_their_mean_size": 169.2}, "B2GP-PLYP-D3(BJ) against ωB97M-V": {"on_each_member's_sign": {"agree": 3, "disagree": 0}, "on_each_pair's_order": {"agree": 2, "disagree": 1}, "mean_difference": 0.353, "mean_absolute_difference_as_percent_of_the_mean_size": 4.7, "mean_absolute_difference_in_changes_between_members_as_percent_of_their_mean_size": 111.5}, "CCSD(T) against ωB97M-V": {"on_each_member's_sign": {"agree": 3, "disagree": 0}, "on_each_pair's_order": {"agree": 2, "disagree": 1}, "mean_difference": 0.193, "mean_absolute_difference_as_percent_of_the_mean_size": 3.5, "mean_absolute_difference_in_changes_between_members_as_percent_of_their_mean_size": 192.3}}}, {"quantity": "the adiabatic electron affinity, in eV", "methods_and_checks": ["Single points in PySCF, in a triple-zeta basis with diffuse functions (quadruple zeta for CCSD(T)), on ωB97X-D3(BJ) structures, with a shared spin–orbit shift and, unless the value is vertical, zero-point energy. A member may never have been made. Each ion has the lowest form that any start reached. Other isomers weren't searched for, and may lie lower. The check that follows covers only the members that are marked as within it. On 36 measured adiabatic electron affinities of transition metals' compounds (mostly oxides and carbonyls, with only two halides), ωB97M-V is off by a mean of 0.20 eV (9.8%), which passes the limit of 12% that was set beforehand, as do its trends."], "members": [{"member": "Co(SiH3)(CO)", "note": "ωB97M-V is 0.40 eV from CCSD(T) for this value, so the main value is unsure. In ωB97M-V, Co(SiH3)(CO)⁻ is a mixture of spins (⟨S²⟩ is 0.95, against 0.75 for a pure doublet), and no energy is corrected for that.", "ωB97M-V": 1.38, "PBE0-D3(BJ)": 1.45, "r²SCAN-D4": 1.79, "B2GP-PLYP-D3(BJ)": 0.88, "CCSD(T)": 1.77}, {"member": "Rh(SiH3)(CO)", "ωB97M-V": 1.46, "PBE0-D3(BJ)": 1.37, "r²SCAN-D4": 1.28, "B2GP-PLYP-D3(BJ)": 1.26, "CCSD(T)": 1.38}, {"member": "Ir(SiH3)(CO)", "note": "The spin–orbit shift, which is only rough for a transition metal's ions, is 0.34 eV for this value.", "ωB97M-V": 2.19, "PBE0-D3(BJ)": 2.04, "r²SCAN-D4": 1.99, "B2GP-PLYP-D3(BJ)": 1.93, "CCSD(T)": 2.01}], "agreement": {"margin": 0.05, "all methods": {"on_each_member's_sign": {"agree": 3, "disagree": 0}, "on_each_pair's_order": {"agree": 2, "disagree": 1}}, "PBE0-D3(BJ) against ωB97M-V": {"on_each_member's_sign": {"agree": 3, "disagree": 0}, "on_each_pair's_order": {"agree": 2, "disagree": 1}, "mean_difference": -0.0567, "mean_absolute_difference_as_percent_of_the_mean_size": 6.2, "mean_absolute_difference_in_changes_between_members_as_percent_of_their_mean_size": 27.2}, "r²SCAN-D4 against ωB97M-V": {"on_each_member's_sign": {"agree": 3, "disagree": 0}, "on_each_pair's_order": {"agree": 2, "disagree": 1}, "mean_difference": 0.01, "mean_absolute_difference_as_percent_of_the_mean_size": 15.7, "mean_absolute_difference_in_changes_between_members_as_percent_of_their_mean_size": 75.3}, "B2GP-PLYP-D3(BJ) against ωB97M-V": {"on_each_member's_sign": {"agree": 3, "disagree": 0}, "on_each_pair's_order": {"agree": 3, "disagree": 0}, "mean_difference": -0.32, "mean_absolute_difference_as_percent_of_the_mean_size": 19.1, "mean_absolute_difference_in_changes_between_members_as_percent_of_their_mean_size": 37.0}, "CCSD(T) against ωB97M-V": {"on_each_member's_sign": {"agree": 3, "disagree": 0}, "on_each_pair's_order": {"agree": 2, "disagree": 1}, "mean_difference": 0.0433, "mean_absolute_difference_as_percent_of_the_mean_size": 12.9, "mean_absolute_difference_in_changes_between_members_as_percent_of_their_mean_size": 70.4}}}, {"quantity": "the peak of the total cross section for ionisation by electrons, in Å²", "methods_and_checks": ["The binary-encounter-Bethe (BEB) model, on PySCF's Hartree–Fock orbitals with its threshold moved to DFT's ionisation energy, or on G₀W₀'s levels from ωB97X-D3(BJ). Both have core potentials beyond Ne. On 1 measured peak cross section of a transition metal's compound, BEB on Hartree–Fock's levels is off by 0.30 Å² (2.0%), but that is too few to judge."], "members": [{"member": "Co(SiH3)(CO)", "BEB on Hartree–Fock's levels": 10.5, "BEB on G₀W₀'s levels": 11.8}, {"member": "Rh(SiH3)(CO)", "BEB on Hartree–Fock's levels": 12.9, "BEB on G₀W₀'s levels": 14.9}, {"member": "Ir(SiH3)(CO)", "BEB on Hartree–Fock's levels": 13.6, "BEB on G₀W₀'s levels": 15.5}], "agreement": {"BEB on G₀W₀'s levels against BEB on Hartree–Fock's levels": {"on_each_member's_sign": {"agree": 3, "disagree": 0}, "on_each_pair's_order": {"agree": 3, "disagree": 0}, "mean_difference": 1.73, "mean_absolute_difference_as_percent_of_the_mean_size": 14.1, "mean_absolute_difference_in_changes_between_members_as_percent_of_their_mean_size": 22.6}}}, {"quantity": "the mean static electronic polarisability, in Å³", "methods_and_checks": ["ωB97M-V without its VV10 term, in PySCF, with all electrons in x2c-TZVPPall and diffuse functions. The polarisability is the electronic part alone, from the dipole in small static fields. The check that follows covers only the members that are marked as within it. On 16 measured polarisabilities (of hydrides, halides, three metallocenes and OsO4), ωB97M-V is off by a mean of 0.31 Å³ (3.6%), which passes the limit of 6% that was set beforehand, as do its trends."], "members": [{"member": "Co(SiH3)(CO)", "ωB97M-V": 11.9}, {"member": "Rh(SiH3)(CO)", "ωB97M-V": 11.7}, {"member": "Ir(SiH3)(CO)", "ωB97M-V": 12.6}]}]}